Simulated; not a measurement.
{"formula": "YMn5Al7", "space_group": "Cm", "property": "relaxed structure and formation energy", "method": {"name": "r²SCAN", "program": "dft", "known_error": "On magnetic metals in our tests, it missed measured formation enthalpies by 0.08 eV per atom and volumes by 2% on average. Its competing phases and elements may have used any of our builds. Put on one zero, their energies agreed within 0.13 meV per atom in nine of ten, but about one magnetic run in fifty ended in another state."}, "notes": ["A learned potential took the relaxation's first steps, and DFT finished it. No distortion of lower symmetry was looked for, except any that an order of spins or orbitals brings, so the crystal may be unstable against one.", "The hull is built from a list of measured and predicted phases of these elements, in the same method. Most of those were relaxed by a learned potential and then loosely by DFT, which in a few left the potential's cell as it was.", "In our tests the cohesive energies of 22 transition metals missed by 0.4 eV per atom on average, and a compound carries its elements' errors in proportion.", "The states at the Fermi level are averaged over about 0.1 eV.", "A label such as Mn1 counts that element's sites, in the structure's order.", "The formation energy is relative to hcp Y (ferromagnetic in r²SCAN, unlike the real metal; the moments lower that metal by about 40 meV per Y atom), antiferromagnetic δ-Mn (lower in r²SCAN than its usual form) and fcc Al.", "Our list of phases has no other structure of this formula, so none was compared.", "A non-collinear magnetic order, of which none was calculated, may be lower.", "r²SCAN can give a metal moments that are too large, or that the real one lacks, and can choose the wrong order.", "r²SCAN's large moments on Mn made several metals' volumes over 5% too large in our tests."], "structure": {"cell": {"a": 10.245, "b": 8.85, "c": 5.179, "beta": 120.2}, "sites": [["Y", "2a", 0, 0, 0], ["Mn", "2a", 0.2275, 0, 0.7201], ["Mn", "4b", 0.246, 0.2467, 0.5033], ["Mn", "4b", 0.2505, 0.2553, 0.0024], ["Al", "2a", 0.3363, 0, 0.3089], ["Al", "2a", 0.6498, 0, 0.6535], ["Al", "2a", 0.7701, 0, 0.2767], ["Al", "4b", 0.4963, 0.1542, 0.003], ["Al", "4b", 0.498, 0.2814, 0.5115]], "relaxed_in": "r²SCAN", "before_relaxation": {"source": "a guess, made by putting other elements into a structure that a learned potential had relaxed, and scaling its cell", "space_group": "Imm2", "cell": {"a": 5.012, "b": 8.71, "c": 8.744}, "sites": [["Y", "2a", 0, 0, 0], ["Mn", "2b", 0, 0.5, 0.27], ["Mn", "8e", 0.2387, 0.2474, 0.7568], ["Al", "2a", 0, 0, 0.341], ["Al", "2a", 0, 0, 0.6649], ["Al", "2b", 0, 0.5, 0.7297], ["Al", "4d", 0, 0.2924, 0.4995], ["Al", "4d", 0, 0.3418, 0.0137]]}}, "values": {"formation_energy_eV_per_atom": -0.324, "energy_above_hull_meV_per_atom": 60, "cohesive_energy_eV_per_atom": 3.82, "band_gap_eV": 0.0, "states_at_fermi_level_per_eV_per_atom": 0.55, "unenhanced_sommerfeld_coefficient_mJ_per_K2_per_mol_of_atoms": 1.31, "density_g_per_cm3": 4.52, "volume_Å3_per_atom": 15.61, "magnetic_order": "antiferromagnetic", "kind_of_order_is_decided_in_this_method": true, "net_moment_μB_per_formula_unit": 0.0, "dimensions_of_bonding": 3, "is_polar": true, "nearest_neighbours_Å": {"Mn–Mn": 2.51, "Mn–Al": 2.54, "Y–Al": 2.98}, "neighbours": {"Y": "10 Al at 2.98 to 3.32 Å and 10 Mn at 3.26 to 3.42 Å", "Mn1": "4 Mn (2 at 2.51 and 2 at 2.64 Å), 6 Al at 2.67 to 2.86 Å and 2 Y at 3.26 and 3.31 Å [distorted icosahedron]", "Mn2": "3 Mn (1 at 2.51, 1 at 2.56 and 1 at 2.62 Å), 7 Al at 2.57 to 2.75 Å and 2 Y at 3.36 and 3.42 Å [icosahedron]", "Mn3": "7 Al at 2.54 to 2.73 Å, 3 Mn (1 at 2.56, 1 at 2.62 and 1 at 2.64 Å) and 2 Y at 3.35 and 3.41 Å [icosahedron]", "Al1": "6 Mn at 2.64 to 2.86 Å, 5 Al (1 at 2.78, 2 at 2.88 and 2 at 3.11 Å) and 1 Y at 2.98 Å", "Al2": "4 Mn (2 at 2.67 and 2 at 2.71 Å), 9 Al (5 at 2.78 to 2.83 and 4 at 3.22 to 3.24 Å) and 1 Y at 3.10 Å", "Al3": "4 Mn (2 at 2.54 and 2 at 2.60 Å), 6 Al (3 at 2.78, 2 at 2.80 and 1 at 2.82 Å) and 2 Y at 3.27 and 3.32 Å [distorted icosahedron]", "Al4": "5 Mn at 2.67 to 2.74 Å, 7 Al at 2.73 to 3.24 Å and 1 Y at 3.06 Å", "Al5": "5 Mn at 2.57 to 2.81 Å, 5 Al at 2.79 to 2.88 Å and 2 Y at 3.18 and 3.29 Å [distorted icosahedron]"}, "lowest_mixture_of_other_formulas": [{"formula": "MnAl", "space_group": "P4/mmm", "share_of_atoms": 0.769, "formation_energy_eV_per_atom": -0.324, "structure_is_from": "the Materials Project"}, {"formula": "YAl2", "space_group": "Fd-3m", "share_of_atoms": 0.231, "formation_energy_eV_per_atom": -0.581, "structure_is_from": "the Materials Project"}], "energy_above_that_mixture_meV_per_atom": 60}, "notes_on_the_results": {"notes": ["The crystal's relaxation began in space group Imm2 with 13 atoms in the primitive cell, and didn't keep that symmetry."]}, "run_times": {"relaxation_and_ground_state": ["The learned potential PET-OMat, first guess at the structure, which DFT may not use (13 atoms): 6 s on 4 vCPUs (AMD EPYC).", "r²SCAN single point (13 atoms, 45 k-points, spin-polarised): 17 s on 4 vCPUs (AMD EPYC).", "r²SCAN single point, 17 runs (spin-polarised): from 11 s (13 atoms, 256 k-points, light settings) to 59 s (26 atoms, 288 k-points) on 16 vCPUs (AMD EPYC), summing to 7.0 min.", "r²SCAN relaxation, 5 runs (spin-polarised): from 23 s (13 atoms, 180 k-points, 6 steps) to 81 s (26 atoms, 120 k-points, 6 steps) on 16 vCPUs (AMD EPYC), summing to 3.9 min.", "r²SCAN single point with band energies (26 atoms, 288 k-points, bands at 164 k-points, spin-polarised): 2.7 min on 16 vCPUs (AMD EPYC).", "Together these used 3.7 vCPU-hours."]}}